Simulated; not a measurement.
{"formula": "CuCrO2", "space_group": "R-3m", "property": "the optical frequencies, with the atoms that move in each", "method": {"name": "lattice dynamics at Γ, starting from the crystal as relaxed in PBE+D3", "program": "our DFT code", "run_in": "PBE+D3", "as_run": ["Our DFT code calculated the vibrations at Γ by perturbation theory in PBE+D3, for the relaxed crystal, in its magnetic order and averaged over that order's domains."], "in_general": "The harmonic frequencies at the zone centre of the primitive cell are calculated in the ground state's own method and magnetic order, for a metal or an insulator. They leave out the longitudinal shift, anharmonicity and the rest of the zone, so they can't show that a crystal is stable. Against 15 or more crystals' measurements, r²SCAN's and HSE06's highest frequency was typically 2 or 3% off, more if soft. Our DFT code gives the force constants, or VASP the forces on displaced atoms, from which our own scripts take them. The scripts impose the crystal's symmetry and the acoustic sum rule, and find the modes."}, "notes": ["Our DFT code calculated the vibrations at Γ by perturbation theory in PBE+D3, for the relaxed crystal, in its magnetic order and averaged over that order's domains."], "structure": {"cell": {"a": 2.927, "c": 17.34}, "sites": [["Cu", "3a", 0, 0, 0], ["Cr", "3b", 0, 0, 0.5], ["O", "6c", 0, 0, 0.1067]], "relaxed_in": "PBE+D3", "starting_structure": "a measured one from the Crystallography Open Database"}, "values": {"lowest_optical_vibration_at_Γ_in_cm⁻¹": 137, "highest_vibration_at_Γ_without_the_longitudinal_shift_in_cm⁻¹": 672}, "notes_on_the_results": {"notes": ["Optical vibrations at Γ in cm⁻¹, each with the element that has the largest share of its kinetic energy: 137 (×2, 56% Cu), 370 (52% Cr), 438 (×2, 100% O), 492 (×2, 67% O), 667 (100% O), 672 (78% O). In a polar crystal these are the transverse frequencies.", "Each element's frequency in cm⁻¹, if one of its atoms moved in every primitive cell, all in step, with the other atoms held, as a root mean square over sites and directions: Cu 208, Cr 315 and O 502. That leaves out the forces between an atom and its own copies, the nearest 2.9 Å away, so an atom that moved alone could be far faster. The root mean square of all the frequencies at Γ, with the three acoustic ones as zero, is 402 cm⁻¹."]}, "run_times": {"this_calculation": ["Our DFT code, PBE+D3 DFPT Γ-point phonons with their ground state (16 atoms, 90 k-points, spin-polarised): 6.6 min on 16 vCPUs (Intel Xeon)."]}}